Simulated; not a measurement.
{"formula": "LaPdGa6", "space_group": "P4/mmm", "property": "phonon spectrum", "method": {"name": "harmonic phonons by finite displacements in r²SCAN", "program": "The DFT code for the forces and phonopy 4.13 for the interpolation, with our own scripts for the force constants and sums", "known_error": "In our tests on crystals that r²SCAN makes metals without moments, the entropy at 298 K was typically 2% from the measured one and at worst 13% too low (13 crystals), the highest optical frequency at Γ, without any longitudinal shift, typically 4% and at worst 14% (14), and the zone's boundary wasn't tested."}, "notes": ["The force constants are from frozen waves at 7 distinct wavevectors, on a superlattice that is at least 12 Å across.", "The electrons are smeared by 0.15 eV, which weakens any anomaly that comes from the Fermi surface.", "The sums over the modes are given whether or not the crystal survives to each temperature, and leave out anharmonicity, thermal expansion and the electrons' part.", "The k-points can move a metal's low modes far: in our tests a denser mesh raised one by half in one metal, and made a large imaginary one real in another.", "An instability that the Fermi surface causes between the calculated wavevectors could be missed, as could a weak one to a uniform strain.", "The Debye temperature is that of a Debye spectrum with the same mean frequency, and can lie far from the usual one, which rests on the sound waves.", "The dispersion's lines are in the reciprocal axes of the conventional cell, and run from Γ up to the wave that doubles the primitive cell. A point with * is interpolated, which is least sure for the lowest branches, and can make a real mode imaginary."], "structure": {"cell": {"a": 4.386, "c": 7.888}, "sites": [["La", "1a", 0, 0, 0], ["Pd", "1b", 0, 0, 0.5], ["Ga", "2h", 0.5, 0.5, 0.1536], ["Ga", "4i", 0, 0.5, 0.3298]], "relaxed_in": "r²SCAN", "starting_structure": "a calculated one from the Materials Project"}, "values": {"has_imaginary_modes": false, "highest_frequency_cm-1": 263, "optical_frequencies_at_gamma_cm-1": [55, 55, 55, 55, 84, 98, 98, 127, 138, 138, 148, 178, 181, 184, 184, 192, 192, 197, 209, 209, 253], "frequencies_at_zone_boundary_cm-1": {"Z": [39, 39, 45, 45, 60, 60, 67, 86, 92, 92, 116, 122, 139, 139, 163, 182, 183, 183, 193, 193, 207, 207, 217, 252], "X": [49, 57, 60, 70, 77, 85, 98, 106, 115, 120, 127, 132, 145, 148, 174, 176, 183, 184, 189, 190, 202, 203, 209, 255], "R": [53, 60, 61, 67, 68, 69, 94, 102, 120, 128, 137, 137, 139, 150, 172, 178, 179, 182, 188, 189, 201, 203, 214, 254], "M": [60, 75, 89, 89, 94, 105, 105, 114, 114, 116, 120, 135, 137, 139, 164, 164, 172, 172, 187, 188, 197, 215, 215, 263], "A": [76, 77, 80, 93, 93, 108, 108, 117, 117, 118, 118, 135, 136, 138, 158, 158, 176, 176, 191, 191, 196, 214, 214, 263]}, "dispersion_cm-1": {"(ζ, 0, 0)": {"ζ = 0": [0, 0, 0, 55, 55, 55, 55, 84, 98, 98, 127, 138, 138, 148, 178, 181, 184, 184, 192, 192, 197, 209, 209, 253], "ζ = 1/8*": [17, 22, 42, 55, 58, 63, 71, 80, 98, 100, 126, 133, 140, 155, 172, 177, 184, 189, 191, 191, 195, 208, 209, 254], "ζ = 1/4*": [32, 45, 56, 65, 67, 78, 82, 97, 98, 108, 123, 127, 143, 161, 166, 174, 184, 185, 190, 191, 198, 207, 210, 255], "ζ = 3/8*": [44, 58, 59, 67, 69, 88, 98, 102, 109, 117, 125, 127, 146, 151, 172, 178, 178, 188, 188, 190, 201, 205, 210, 255], "ζ = 1/2": [49, 57, 60, 70, 77, 85, 98, 106, 115, 120, 127, 132, 145, 148, 174, 176, 183, 184, 189, 190, 202, 203, 209, 255]}, "(ζ, ζ, 0)": {"ζ = 0": [0, 0, 0, 55, 55, 55, 55, 84, 98, 98, 127, 138, 138, 148, 178, 181, 184, 184, 192, 192, 197, 209, 209, 253], "ζ = 1/8*": [30, 33, 54, 60, 66, 73, 74, 77, 98, 101, 126, 131, 139, 160, 168, 175, 181, 189, 193, 193, 194, 206, 211, 254], "ζ = 1/4*": [57, 59, 60, 77, 85, 95, 96, 98, 104, 110, 120, 125, 140, 153, 168, 169, 180, 182, 189, 192, 193, 208, 214, 258], "ζ = 3/8*": [58, 73, 80, 86, 93, 99, 108, 111, 111, 120, 123, 128, 137, 141, 162, 168, 173, 174, 190, 191, 193, 213, 215, 261], "ζ = 1/2": [60, 75, 89, 89, 94, 105, 105, 114, 114, 116, 120, 135, 137, 139, 164, 164, 172, 172, 187, 188, 197, 215, 215, 263]}, "(0, 0, ζ)": {"ζ = 0": [0, 0, 0, 55, 55, 55, 55, 84, 98, 98, 127, 138, 138, 148, 178, 181, 184, 184, 192, 192, 197, 209, 209, 253], "ζ = 1/8*": [13, 13, 23, 54, 54, 56, 56, 83, 98, 98, 126, 138, 138, 145, 174, 182, 184, 184, 192, 192, 202, 208, 208, 253], "ζ = 1/4*": [25, 25, 45, 51, 51, 58, 58, 82, 96, 96, 125, 136, 139, 139, 167, 182, 183, 183, 193, 193, 208, 208, 210, 253], "ζ = 3/8*": [34, 34, 48, 48, 59, 59, 61, 83, 93, 93, 123, 124, 139, 139, 164, 182, 183, 183, 193, 193, 207, 207, 215, 252], "ζ = 1/2": [39, 39, 45, 45, 60, 60, 67, 86, 92, 92, 116, 122, 139, 139, 163, 182, 183, 183, 193, 193, 207, 207, 217, 252]}}, "density_of_states": {"bin_width_cm-1": 20, "percent_of_modes": [0, 1, 6, 12, 11, 9, 12, 7, 10, 17, 10, 0, 4, 1]}, "mean_frequency_cm-1": 138, "mean_frequency_by_element_cm-1": {"La": 91, "Pd": 135, "Ga": 147}, "debye_temperature_of_the_mean_frequency_K": 266, "widest_gap_cm-1": 35, "branch_groups": [{"branches": 23, "range_cm-1": [0, 217], "kinetic_energy_percent": {"Ga": 74, "La": 13, "Pd": 13}}, {"branches": 1, "range_cm-1": [252, 263], "kinetic_energy_percent": {"Ga": 100}}], "zero_point_energy_meV_per_atom": 25.7, "vibrational_free_energy_meV_per_atom": {"50 K": 25, "100 K": 20, "200 K": -3, "298 K": -37, "600 K": -185, "1000 K": -442}, "vibrational_entropy_J_per_K_mol_atoms": {"50 K": 4.8, "100 K": 14.3, "200 K": 28.6, "298 K": 38.0, "600 K": 55.0, "1000 K": 67.7}, "isochoric_heat_capacity_J_per_K_mol_atoms": {"50 K": 9.3, "100 K": 17.9, "200 K": 22.7, "298 K": 23.9, "600 K": 24.7, "1000 K": 24.8}, "isochoric_specific_heat_at_298_K_J_per_g_K": 0.288, "mean_on_site_force_constant_N_per_m": {"La": 73, "Pd": 136, "Ga": 101}, "rms_displacement_along_one_axis_at_298_K_Å": {"La": 0.093, "Pd": 0.092, "Ga": 0.099}, "rms_displacement_along_one_axis_at_0_K_Å": {"La": 0.038, "Pd": 0.039, "Ga": 0.045}, "rms_displacement_by_axis_at_298_K_Å": {"La": {"c": 0.109, "perpendicular to c": 0.084}, "Pd": {"c": 0.098, "perpendicular to c": 0.089}, "Ga": {"c": 0.089, "perpendicular to c": 0.103}}}, "ground_state": {"method": "r²SCAN", "program": "dft", "energy_above_hull_meV_per_atom": 0, "magnetic_order": "none"}, "notes_on_the_results": {"notes": ["The zone's boundary is listed only where a wave doubles the cell. The softest mode there has 74% of its kinetic energy on Ga and 26% on La, and moves the atoms mostly perpendicular to c. Ga moves furthest."]}, "run_times": {"this_property": ["r²SCAN single point (8 atoms, 576 k-points): 18 s on 4 vCPUs (AMD EPYC).", "r²SCAN single point, 33 runs: from 22 s (8 atoms, 576 k-points) to 2.1 min (32 atoms, 144 k-points) on 16 vCPUs (AMD EPYC), summing to 32 min.", "phonopy, phonon spectrum and thermal properties from given force constants (8 atoms): 2 s on 4 vCPUs (Intel Xeon).", "phonopy, phonon density of states from given force constants (8 atoms): 2 s on 4 vCPUs (Intel Xeon).", "phonopy, phonon dispersion from given force constants (8 atoms): 1 s on 4 vCPUs (Intel Xeon).", "Together these used 8.5 vCPU-hours."]}}